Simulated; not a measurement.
{"formula": "Ca2SnO4", "space_group": "Imma", "property": "spin–orbit splittings at the band edges", "method": {"name": "r²SCAN with spin–orbit coupling", "program": "dft", "known_error": "In our tests on 11 semiconductors with no atom heavier than tellurium, r²SCAN's split-off energies were typically 5% under the measured ones (in Carrier and Wei, arXiv:cond-mat/0403409), while its gaps are usually too narrow, and its spin splittings have had only one test against measurement (Sakano et al., arXiv:1205.3005)."}, "notes": ["The bands, and so the gap, were made self-consistent with spin–orbit coupling, with no atom moved.", "The crystal has an inversion, which with time reversal keeps every level twofold, so no band's spins are split.", "Coordinates of k are in the reciprocal axes of the conventional cell.", "The remaining notes are on the crystal's structure and ground state.", "The gap in r²SCAN is typically 20 to 30% too narrow, by our tests."], "values": {"r²SCAN_gap_without_the_coupling_eV": 2.7, "r²SCAN_gap_with_the_coupling_eV": 2.7, "valence_top_at": "zone-boundary point k = (0, 0, 1)", "conduction_bottom_at": "Γ", "valence_spin_splitting_meV": 0, "valence_spin_splitting_coefficient_α_eV_Å": 0, "conduction_spin_splitting_meV": 0, "conduction_spin_splitting_coefficient_α_eV_Å": 0}, "measured": ["Measured on Ca2SnO4 (Pbam): band gap 5.05 eV."], "structure": {"cell": {"a": 6.474, "b": 6.645, "c": 9.523}, "sites": [["Ca", "4a", 0, 0, 0], ["Ca", "4e", 0, 0.25, 0.6114], ["Sn", "4c", 0.25, 0.25, 0.25], ["O", "8h", 0, 0.0373, 0.2486], ["O", "8i", 0.24, 0.25, 0.0364]], "relaxed_in": "r²SCAN", "starting_structure": "a guess, made by putting other elements into another crystal's structure, and relaxing or resizing it with learned potentials"}, "ground_state": {"method": "r²SCAN", "program": "dft", "energy_above_hull_meV_per_atom": 77, "magnetic_order": "none"}, "notes_on_the_results": {"notes": ["Without the coupling, neither edge is a threefold level that lies clear of the other bands, so no split-off energy is given.", "The remaining notes are on the crystal's structure and ground state.", "The crystal lies 77 meV per atom above another structure of this formula, a measured one (COD 1529022) in space group Pbam."]}, "run_times": {"this_property": ["r²SCAN+SOC single point with band energies (14 atoms, 48 k-points, with a search for the band edges over many further k-points): 14 s on 16 vCPUs (AMD EPYC)."]}}